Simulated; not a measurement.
{"property": "how strain changes a point defect's energies", "host": "hcp Ti", "formula": "Ti", "defect": "P on a site of Ti", "symbol": "P_Ti", "method": "Plane-wave PAW DFT, in a supercell of 96 sites with 6×6×4 k-points, Methfessel–Paxton smearing of 0.2 eV and the defect's own symmetry, at 0 K and without vibrations, dispersion or spin–orbit coupling. It started on that site and was rattled and relaxed, and no other site was searched. PBEsol relaxed the atoms to 0.005 eV/Å without strain, and to 0.01 at each strain of the series. r²SCAN and RPBE each moved the atoms again, without strain. Each method has its own lattice and elastic constants, and its cutoff's middle is 390 eV in PBEsol, 450 eV in r²SCAN and 390 eV in RPBE. Each relaxed cell was searched for lower electronic states of that symmetry. A strained one starts from the unstrained structure and magnetic order, so another form may come lower under strain. Dipoles come from the stress less the perfect supercell's, averaged over the defect's own symmetry.", "known_error": "On about 4×4×4 k-points the main method (PBEsol, or RPBE in Fe, Co and Ni) missed 63 measured volumes of solutes and vacancies in elemental metals by just over 25% of their mean size on average, with every clear sign right, which narrowly fails a mark that was set beforehand. It was worst in iron and for both vacancies that were checked, whose contractions came out about twice the measured ones. No compound was checked. The series' departures from straight lines depend on the k-mesh, and are unsure.", "definitions": "Strain and stress are positive in tension. The conventional cell's a lies along x and its b in the plane of x and y, and tensors are listed as xx, yy, zz, yz, xz and xy. The elastic dipole is minus the formation energy's slope in the strain, with the atoms' chemical potentials fixed. The relaxation volume is that energy's slope in the pressure, where 1 Å³ is 6.24 meV/GPa. It's the crystal's change of volume at a fixed number of sites. An atom's listed neighbours are only its nearest, and may leave out bonds that are over about a tenth longer. Under biaxial strain the crystal is a film on the named plane with a free face, and under uniaxial stress a bar along the named direction with free sides, both by linear elasticity.", "notes": ["In this host the slopes under biaxial strain or uniaxial stress may depend on the k-mesh. In three of eight repeats on a finer k-mesh in non-cubic metals, a single defect's slope under biaxial strain or uniaxial stress moved by 12 to 17%, while its volume held."], "host_crystal": {"space_group": "P6_3/mmc", "a_b_c_Å": {"PBEsol": [2.901, 2.901, 4.589], "r²SCAN": [2.935, 2.935, 4.637], "RPBE": [2.967, 2.967, 4.695]}, "volume_per_atom_Å3": {"PBEsol": 16.72, "r²SCAN": 17.3, "RPBE": 17.89}, "bulk_modulus_GPa": {"PBEsol": 120, "r²SCAN": 118, "RPBE": 106}, "elastic_constants_in_PBEsol_GPa": {"C11": 178, "C12": 95, "C13": 82, "C33": 201, "C44": 41, "C66": 41}}, "structure_in_PBEsol": {"point_group_within_0.04_Å": "-6m2", "in_words": "One P has 12 Ti at 2.75 to 2.81 Å, and lies on a site of Ti, which in the perfect crystal has 12 neighbours at a mean 2.87 Å.", "nearest_atoms_Å": ["P 0.00 0.00 0.00", "Ti 1.38 -0.80 2.24", "Ti 1.38 -0.80 -2.24", "Ti 0.00 1.60 2.24", "Ti -1.38 -0.80 2.24", "Ti 0.00 1.60 -2.24", "Ti -1.38 -0.80 -2.24", "Ti -1.43 2.42 0.00", "Ti -2.81 0.03 0.00", "Ti 1.38 -2.44 0.00", "Ti 2.81 0.03 0.00", "Ti -1.38 -2.44 0.00", "Ti 1.43 2.42 0.00"]}, "elastic_dipole_eV": {"PBEsol": [-6.9, -6.9, -7.5, 0.0, 0.0, 0.0], "r²SCAN": [-7.2, -7.2, -7.5, 0.0, 0.0, 0.0], "RPBE": [-6.5, -6.5, -6.9, 0.0, 0.0, 0.0]}, "relaxation_volume_Å3": {"PBEsol": -9.5, "r²SCAN": -9.9, "RPBE": -10.1}, "slopes_of_the_formation_energy": {"meV_per_%_of_biaxial_strain": {"(0 0 1)": {"PBEsol": 77, "r²SCAN": 85, "RPBE": 79}}, "meV_per_%_of_strain_under_uniaxial_stress": {"[1 0 0]": {"PBEsol": 22, "r²SCAN": 27, "RPBE": 24}}}, "agreement_of_the_methods": "Each of the defect's volumes and slopes has 3 methods. Of the 3 that aren't close to zero, they agree on every sign, and their range is a median 10% of the largest size.", "series_in_PBEsol": {"hydrostatic_pressure": {"volume_change_%": [-1.5, 0.0, 1.5], "pressure_GPa": [1.85, 0.0, -1.74], "defect": {"change_in_formation_energy_meV": [-108, 0, 105], "mean_distance_from_P_to_its_12_nearest_Ti_Å": [2.764, 2.778, 2.792]}}, "biaxial_strain_on_(0 0 1)": {"strain_%": [-2.0, -1.0, 0.0, 1.0, 2.0], "stress_GPa": [-4.26, -2.1, 0.0, 2.02, 3.93], "volume_change_per_unit_strain": 1.18, "defect": {"change_in_formation_energy_meV": [-182, -84, 0, 68, 117], "mean_distance_from_P_to_its_12_nearest_Ti_Å": [2.757, 2.768, 2.778, 2.785, 2.79]}}, "uniaxial_stress_along_[1 0 0]": {"strain_%": [-1.0, 0.0, 1.0], "stress_GPa": [-1.24, 0.0, 1.11], "volume_change_per_unit_strain": 0.34, "defect": {"change_in_formation_energy_meV": [-27, 0, 18], "mean_distance_from_P_to_its_12_nearest_Ti_Å": [2.776, 2.778, 2.78]}}}, "run_times": ["PBEsol relaxation, in the DFT code (96 atoms): 47 s on 32 vCPUs (Intel Xeon).", "PBEsol relaxation and search for lower states of the perfect supercell, in the DFT code (96 atoms): 93 s on 32 vCPUs (AMD EPYC).", "PBEsol relaxation and search for lower states, in the DFT code (96 atoms): 250 s on 32 vCPUs (AMD EPYC).", "PBEsol relaxations and searches for lower states under strain of the perfect supercell, in the DFT code, 3 runs (96 atoms): 123 to 207 s each on 32 vCPUs (AMD EPYC).", "PBEsol relaxations and searches for lower states under strain, in the DFT code, 3 runs (96 atoms): 544 to 1,479 s each on 32 vCPUs (AMD EPYC, Intel Xeon).", "r²SCAN relaxation and search for lower states of the perfect supercell, in the DFT code (96 atoms): 90 s on 32 vCPUs (AMD EPYC).", "r²SCAN relaxation and search for lower states, in the DFT code (96 atoms): 2,179 s on 32 vCPUs (Intel Xeon).", "RPBE relaxation and search for lower states of the perfect supercell, in the DFT code (96 atoms): 54 s on 32 vCPUs (AMD EPYC).", "RPBE relaxation and search for lower states, in the DFT code (96 atoms): 343 s on 32 vCPUs (Intel Xeon)."]}